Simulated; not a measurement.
{"formula": "Ba11(CN2)2N6", "space_group": "P4_2/mnm", "property": "band gap", "method": {"name": "HSE06, without phonons or spin–orbit coupling, but for the values that name the coupling", "program": "dft", "known_error": "In our tests on 150 semiconductors to which it gave 1 to 4 eV, HSE06 missed the measured gap by 0.3 eV on average, and was up to about 1 eV too narrow in ionic ones."}, "structure": {"cell": {"a": 16.278, "c": 4.1}, "sites": [["Ba", "2a", 0, 0, 0], ["Ba", "4f", 0.175, 0.175, 0], ["Ba", "8i", 0.1184, 0.617, 0], ["Ba", "8i", 0.2914, 0.4812, 0], ["C", "4g", 0.1778, 0.8222, 0], ["N", "4g", 0.124, 0.876, 0], ["N", "4g", 0.2313, 0.7687, 0], ["N", "4g", 0.4039, 0.5961, 0], ["N", "8i", 0.0342, 0.3135, 0]], "relaxed_in": "r²SCAN", "starting_structure": "a calculated one from the Materials Project"}, "values": {"band_gap_eV": 1.19, "gap_type": "indirect", "valence_top_at": "A", "conduction_bottom_at": "Γ", "least_direct_gap_eV": 1.59, "least_direct_gap_at": "Γ", "band_gap_with_spin_orbit_eV": 1.18}, "ground_state": {"method": "r²SCAN", "program": "dft", "energy_above_hull_meV_per_atom": 29, "band_gap_eV": 0.62, "magnetic_order": "none"}, "notes_on_the_results": {"notes": ["The gap with spin–orbit coupling is HSE06's, less the 0.01 eV that the coupling takes from the gap in r²SCAN on this structure."]}, "run_times": {"this_property": ["HSE06 single point with band energies (46 atoms, 6 k-points, bands at 6 k-points): 50 s on 32 vCPUs (AMD EPYC).", "r²SCAN+SOC single point with band energies (46 atoms, 16 k-points, with a search for the band edges over many further k-points): 69 s on 16 vCPUs (AMD EPYC).", "Together these used 45 vCPU-minutes.", "Of these, the runs added for a study of the band edges with spin–orbit coupling (methods run: r²SCAN+SOC) used 18 vCPU-minutes.", "A calculation may also rest on runs that weren't added for it."]}}